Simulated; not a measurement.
{"formula": "Sr3NiInO6", "space_group": "C2/c", "property": "orbital make-up of the electronic states", "method": {"name": "r²SCAN+U (U = 2.4 eV on Ni), with Löwdin's projections of the states", "program": "our DFT code", "known_error": "In our tests on eleven compounds of Cr to Ni, VASP's U, which acts on other orbitals than our DFT code's, gave the d states 1 to 9 points more of the valence edge, in one made the lowest empty state another band's, and moved the d states' centre up by up to 0.4 eV and the anion's p down by up to 0.6 in the five where those were compared, while another choice of orbitals often changes a share by 10 to 60% of itself."}, "notes": ["Our DFT code projects the states on free atoms' orbitals, made orthogonal by Löwdin's method, and our own script averages over energy, so counts and shares are approximate.", "A shell's centre is the mean energy of the middle 80% of its filled states, over all its element's atoms, and its marks are the means around their 10% and 90% points. Its count includes its share of the bonds, so a formally empty shell has one too.", "What a shell has below the lowest energy that is counted, as in the 2s bands of N, O and F, is left out, so its count can be short.", "Energies are from the valence-band top, and states are counted down to −12 eV, or −17 for In 5s. A shell may have gaps between its marks, so its centre is a mean and needn't be a level. Weight in a distant band can pull a mark far out, and the centre too.", "The U lowers the filled states of the shell that it acts on and raises the empty ones, so these figures depend on its size.", "The shares of the highest filled and the lowest empty state are means over any states that are degenerate with them. Those within 0.3 eV can differ, since a flatter band nearby can outweigh that state.", "The rest of the states lies in shells that aren't named, such as most elements' outer s, or in no orbital, as between the atoms. Most metals' empty p shells aren't projected on, so their neighbours' counts and shares take in part of that weight.", "The empty d shell of Sr is projected on for the shares, and not for the counts.", "The d shell of Sr is wide enough to take in part of the neighbours' states, so its weight in the filled states can be too high.", "These states are calculated without spin–orbit coupling, which would split In 5p.", "The remaining notes are on the crystal's structure and ground state.", "In our tests on oxides, the gap in r²SCAN with a U missed measured ones by 0.5 eV on average, and was about as often too wide as too narrow.", "r²SCAN+U can choose the wrong magnetic order, or give one to a crystal that really has none."], "caution": "The crystal's structure or ground state is in some doubt; see the notes after the results.", "structure": {"cell": {"a": 9.063, "b": 9.616, "c": 6.85, "beta": 92.45}, "sites": [["Sr", "4e", 0, 0.1192, 0.25], ["Sr", "8f", 0.1865, 0.4333, 0.3794], ["Ni", "4c", 0.25, 0.25, 0], ["In", "4e", 0, 0.7446, 0.25], ["O", "8f", 0.0696, 0.3469, 0.0451], ["O", "8f", 0.1258, 0.0929, 0.9136], ["O", "8f", 0.2221, 0.3214, 0.7048]], "relaxed_in": "r²SCAN+U (U = 2.4 eV on Ni)", "starting_structure": "a calculated one from the Alexandria database"}, "values": {"filled_shells": {"Ni 3d": {"electrons_per_atom": 8.1, "centre_eV": -3.47, "lower_mark_eV": -5.1, "upper_mark_eV": -1.3}, "In 5s": {"electrons_per_atom": 0.6, "centre_eV": -5.21, "lower_mark_eV": -5.9, "upper_mark_eV": -2.8}, "In 5p": {"electrons_per_atom": 0.7, "centre_eV": -3.18, "lower_mark_eV": -4.6, "upper_mark_eV": -1.9}, "O 2p": {"electrons_per_atom": 5.2, "centre_eV": -2.26, "lower_mark_eV": -4.5, "upper_mark_eV": -1.0}}, "shares_within_0.3_eV_of_the_valence_band_top_percent": {"O 2p": 72, "Ni 3d": 21, "Sr 4d": 4, "the rest": 3}, "shares_within_0.3_eV_of_the_conduction_band_bottom_percent": {"O 2p": 53, "Ni 3d": 38, "Sr 4d": 4, "the rest": 5}, "shares_of_the_highest_filled_state_percent": {"O 2p": 74, "Ni 3d": 20, "Sr 4d": 2, "the rest": 3}, "shares_of_the_lowest_empty_state_percent": {"O 2p": 51, "Ni 3d": 40, "Sr 4d": 3, "In 5p": 1, "the rest": 5}, "other_spins_edge_below_the_valence_band_top_eV": 0.73, "other_spins_edge_above_the_conduction_band_bottom_eV": 1.57, "top_and_bottom_have_opposite_spins": false}, "ground_state": {"method": "r²SCAN+U", "program": "our DFT code", "energy_above_hull_meV_per_atom": 0, "magnetic_order": "ferromagnetic", "kind_of_order_is_decided_in_this_method": false}, "notes_on_the_results": {"notes": ["The remaining notes are on the crystal's structure and ground state.", "The magnetic order is undecided, since the lowest states are too close to rank with confidence.", "The gap depends on the order: in r²SCAN+U and on the same k-points, another state, with opposed spins and no net moment, has a gap that is 0.17 eV wider.", "The electrons with a U may settle in several states, and this is the lowest that a search found in this cell."]}, "run_times": {"this_property": ["Our DFT code, r²SCAN+U single point with density of states, 2 runs (22 atoms, 5×5×5 k-mesh, 648-point k-mesh for the density of states, spin-polarised): 1.9 to 2.4 min each on 16 vCPUs (AMD EPYC).", "Of these, the runs added for the analysis of the shells (methods run: r²SCAN+U) used 30 vCPU-minutes.", "Of these, the runs added for the analysis of the band edges (methods run: r²SCAN+U) used 38 vCPU-minutes.", "A calculation may also rest on runs that weren't added for it."]}}